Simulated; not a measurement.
{"formula": "Pd3In2Ga2", "space_group": "Immm", "property": "electric field gradients and quadrupole couplings", "method": {"name": "r²SCAN", "program": "our DFT code", "known_error": "In our tests on 74 crystals, 83 quadrupole couplings of various elements lay typically 10% from the measured ones, and within 25% four times in five, though small ones can be far off."}, "notes": ["The gradients are for atoms at rest. Vzz is the tensor's principal value of largest size. A coupling is the size of eQVzz/h, for the isotope's tabulated quadrupole moment Q (Stone, IAEA, INDC(NDS)-0833, 2021). A site's number counts its element's sites in the structure's order.", "Spin–orbit coupling is left out, which can move the gradients at and beside In. In our tests it moved some heavy elements' by next to nothing, and Bi's in Bi₂Se₃ by over half."], "caution": "Some of these results are doubtful; see the notes after them.", "values": {"sites": {"Pd1": {"Vzz_1e21_V_per_m2": -1.36, "asymmetry": 0.5, "isotope": "105Pd", "quadrupole_coupling_size_MHz": 21.8, "highest_NQR_line_MHz": 6.24}, "Pd2": {"Vzz_1e21_V_per_m2": 1.24, "asymmetry": 0.19, "isotope": "105Pd", "quadrupole_coupling_size_MHz": 19.8, "highest_NQR_line_MHz": 5.89}, "In": {"Vzz_1e21_V_per_m2": 10.4, "asymmetry": 0.07, "isotope": "115In", "quadrupole_coupling_size_MHz": 194, "highest_NQR_line_MHz": 32.3}, "Ga": {"Vzz_1e21_V_per_m2": 7.99, "asymmetry": 0.84, "Vzz_axis": "along b", "isotope": "69Ga", "quadrupole_coupling_size_MHz": 33.0, "highest_NQR_line_MHz": 18.4}}}, "structure": {"cell": {"a": 4.206, "b": 4.609, "c": 12.741}, "sites": [["Pd", "2a", 0, 0, 0], ["Pd", "4i", 0, 0, 0.2382], ["In", "4j", 0.5, 0, 0.3818], ["Ga", "4j", 0.5, 0, 0.1208]], "relaxed_in": "r²SCAN", "starting_structure": "a calculated one from the Alexandria database"}, "ground_state": {"method": "r²SCAN", "program": "our DFT code", "energy_above_hull_meV_per_atom": 82, "magnetic_order": "none"}, "notes_on_the_results": {"notes": ["By Löwdin's projections, Ga's p orbital along the axis of Vzz holds 0.61 electrons, and the two across it 0.75 each on average. These counts move charge from anions to cations, so they compare only between sites with like neighbours, and to about 0.03 electron. In our tests an imbalance of under 0.2 electron followed the gradient poorly.", "The gradient at Pd1 and Pd2 is what is left of large parts that cancel. In our repeats of gradients over 0.3 × 10²¹ V/m² that passed our other checks, our DFT code's and VASP's sizes differed by over a quarter at 3 of 36 sites of Pd and 12 of 55 of Pt.", "At Pd1, Pd2 and In, a coarser mesh of k-points may change the gradient by up to a quarter, or by 0.04 × 10²¹ V/m² where it is small.", "Where the asymmetry is near 1, Vzz's sign and axis say little."]}, "run_times": {"this_property": ["Our DFT code, r²SCAN single point with electric field gradients, 2 runs (7 atoms): 15 s (3,200 k-points) and 17 s (1,536 k-points) on 16 vCPUs.", "Our DFT code, r²SCAN single point (7 atoms, 720 k-points): 27 s on 4 vCPUs (AMD EPYC).", "Together these used 10 vCPU-minutes."]}}